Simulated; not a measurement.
{"formula": "Ag6Cu6Sb4TeSe12", "space_group": "I-43m", "property": "band gap", "method": {"name": "HSE06, without phonons or spin–orbit coupling", "program": "dft", "known_error": "In our tests HSE06 closed several narrow gaps, of up to 0.3 eV, and an optical one of 0.75 eV. A zero can also be false where the real crystal has a lower symmetry."}, "notes": ["The calculation keeps the crystal's symmetry, so it could miss a gap that needs orbitals or charges to order, or atoms to pair."], "structure": {"cell": {"a": 11.317}, "sites": [["Ag", "12d", 0.25, 0.5, 0], ["Cu", "12e", 0.223, 0, 0], ["Sb", "8c", 0.2388, 0.2388, 0.2388], ["Te", "2a", 0, 0, 0], ["Se", "24g", 0.113, 0.113, 0.6487]], "relaxed_in": "r²SCAN+rVV10", "starting_structure": "a calculated one from the Open Quantum Materials Database"}, "values": {"band_gap_eV": 0.0, "band_gap_with_spin_orbit_eV": null}, "ground_state": {"method": "r²SCAN+rVV10", "program": "dft", "energy_above_hull_meV_per_atom": 93, "band_gap_eV": 0.0, "band_gap_with_spin_orbit_eV": 0.0, "magnetic_order": "none"}, "notes_on_the_results": {"notes": ["HSE06 with spin–orbit coupling wasn't run, since so plain a metal would have no gap with it either.", "The remaining notes are on the crystal's structure and ground state.", "The ground state's Fermi level lies about 0.3 eV below a gap of about 1.3 eV, with 2 holes between them for every 29 atoms."]}, "run_times": {"this_property": ["HSE06 single point with band energies (29 atoms, 2×2×2 k-mesh, bands at 4 k-points): 69 s on 32 vCPUs (Intel Xeon).", "HSE06 single point (29 atoms, 2×2×2 k-mesh): 1.8 min on 16 vCPUs (Intel Xeon).", "Together these used 66 vCPU-minutes."]}}